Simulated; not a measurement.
{"formula": "C9H4FeN2O4", "space_group": "P2_1/c", "property": "surface energy and band edges", "of": {"face": "(1 0 -2)", "termination": "OH, with H at 0.21 Å beneath it as cut"}, "method": {"name": "r²SCAN+rVV10 on a slab, with HSE06 for the band edges that are marked so", "program": "dft", "known_error": "Magnets with a gap are untested, and on ten faces of other crystals ionisation energies were on average 0.8 eV too low in r²SCAN and 0.4 eV off in HSE06, and up to 1.7 and 1.1 too low."}, "notes": ["The slab was started in the crystal's magnetic order, and no other was tried at the face.", "Layers, chains or molecules can stay where the learned potential left them, with forces under the limit, so the outer atoms' moves are unsure.", "The moments are sizes, for each element's outermost atoms, however deep those lie. Each is within a sphere whose radius is about 0.4 of its atom's shortest bond, so a change in that bond at the face changes the value by that alone.", "The cut breaks only hydrogen bonds, 3.8 H···O (1.76 Å) per nm², for the two new faces together.", "The slab's atoms weren't shaken in DFT, so any distortion that orders the orbitals at the face may have been missed. In our tests with a U on six faces whose ions have a choice of orbitals, shaking lowered two surface energies, by 12 and 23%.", "The slab is bare and stoichiometric. A learned potential (PET-OMat) chose its cut and starting positions, from which r²SCAN+rVV10 relaxed it, with its middle held. A reconstruction may have been missed.", "The remaining notes are on the crystal's structure and ground state.", "Without a U, the gap in r²SCAN+rVV10 of a compound with moments on an open d shell can be several times too narrow.", "r²SCAN+rVV10 can choose the wrong magnetic order, or give one to a crystal that really has none."], "values": {"surface_energy_J_per_m2": 0.23, "cleavage_energy_meV_per_A2": 28.8, "ionisation_energy_eV": 4.01, "electron_affinity_eV": 2.93, "ionisation_energy_hse06_eV": 5.51, "electron_affinity_hse06_eV": 2.34, "gap_at_face_eV": 1.08, "tensile_surface_stress_averaged_over_directions_N_per_m": 0.1, "outer_atoms_move_out_from_slab_middle_A": {"O": 0.0, "H": -0.03}, "moment_within_spheres_of_topmost_atoms_μB": {"Fe": 3.33}, "their_moment_within_spheres_in_the_crystal_μB": {"Fe": 3.32}}, "structure": {"cell": {"a": 9.969, "b": 5.958, "c": 15.382, "beta": 121.98}, "sites": [["Fe", "4e", 0.0743, 0.2196, 0.3287], ["C", "4e", 0.1359, 0.5979, 0.4716], ["C", "4e", 0.1861, 0.0605, 0.7029], ["C", "4e", 0.2514, 0.6292, 0.8068], ["C", "4e", 0.3486, 0.0054, 0.79], ["C", "4e", 0.354, 0.0898, 0.0413], ["C", "4e", 0.378, 0.6984, 0.3444], ["C", "4e", 0.3839, 0.61, 0.5979], ["C", "4e", 0.4684, 0.1605, 0.8169], ["C", "4e", 0.4732, 0.2472, 0.0711], ["O", "4e", 0.0729, 0.0651, 0.7228], ["O", "4e", 0.1414, 0.6308, 0.713], ["O", "4e", 0.1618, 0.1034, 0.6175], ["O", "4e", 0.261, 0.0138, 0.3706], ["N", "4e", 0.1965, 0.0915, 0.9618], ["N", "4e", 0.2429, 0.7237, 0.5507], ["H", "4e", 0.0145, 0.6501, 0.4228], ["H", "4e", 0.2194, 0.6257, 0.0726], ["H", "4e", 0.4458, 0.1848, 0.2741], ["H", "4e", 0.45, 0.0951, 0.5309]], "relaxed_in": "r²SCAN+rVV10", "starting_structure": "a measured one from the Crystallography Open Database", "slab": {"atoms": 240, "thickness_A": 22.2, "surface_cell": {"a": 5.96, "b": 17.59, "gamma": 90.0}}}, "ground_state": {"method": "r²SCAN+rVV10", "program": "dft", "energy_above_hull_meV_per_atom": 190, "magnetic_order": "antiferromagnetic"}, "run_times": {"this_property": ["The learned potential PET-OMat, first guess at the structure, which DFT may not use (80 atoms): 28 s on 4 vCPUs (Intel Xeon).", "The learned potential PET-OMat, screening and relaxations of candidate slabs, 5 runs: from 11 s (at most 96 atoms) to 12 min (at most 200 atoms, 6 faces) on 16 vCPUs, summing to 29 min.", "r²SCAN+rVV10 relaxation in a fixed cell, 6 runs (spin-polarised, cell with vacuum): from 2.6 min (80 atoms, 6 k-points, 8 steps) to 22 min (240 atoms, 4 k-points, 8 steps) on 16 vCPUs, summing to 59 min.", "r²SCAN+rVV10 single point, 12 runs (spin-polarised): from 69 s (80 atoms, 6 k-points, cell with vacuum) to 19 min (240 atoms, 10 k-points, cell with vacuum) on 16 vCPUs, summing to 70 min.", "r²SCAN+rVV10 single point with band energies, 4 runs (spin-polarised): from 45 s (80 atoms, 12 k-points, bands at 1 k-point) to 33 min (240 atoms, 10 k-points, bands at 14 k-points, cell with vacuum) on 16 vCPUs (Intel Xeon), summing to 67 min.", "HSE06 single point with band energies (80 atoms, 12 k-points, bands at 1 k-point, spin-polarised): 2.0 min on 32 vCPUs (AMD EPYC).", "HSE06 single point, 2 runs (spin-polarised, cell with vacuum): 4.3 min (80 atoms, 6 k-points) and 13 min (160 atoms, 3 k-points) on 16 vCPUs.", "HSE06 single point (160 atoms, 3 k-points, spin-polarised, cell with vacuum): 18 min on 32 vCPUs (Intel Xeon).", "Together these used 76 vCPU-hours.", "These runs were for 3 cuts of its faces together."]}}